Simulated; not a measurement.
{"formula": "Ba12Au6Zn", "space_group": "Im-3", "property": "a calculation that gave no result", "of": {"calculation": "a calculation of field gradients", "settings": {"element": "Au", "spin_orbit": false}}, "method": {"name": "a calculation of field gradients, for the crystal as relaxed in r²SCAN", "program": "dft"}, "notes": ["The remaining notes are on the crystal's structure and ground state.", "r²SCAN can give a metal moments that are too large, or that the real one lacks, and can choose the wrong order."], "structure": {"cell": {"a": 11.687}, "sites": [["Ba", "24g", 0, 0.1774, 0.3081], ["Au", "12e", 0.1262, 0, 0.5], ["Zn", "2a", 0, 0, 0]], "relaxed_in": "r²SCAN", "starting_structure": "a calculated one from the Alexandria database"}, "ground_state": {"method": "r²SCAN", "program": "dft", "energy_above_hull_meV_per_atom": 49, "magnetic_order": "ferromagnetic"}, "notes_on_the_results": {"notes": ["The electrons settled in another state when they were calculated again."]}, "run_times": {"this_calculation": ["r²SCAN single point with electric field gradients, 3 runs (19 atoms, spin-polarised, 800 eV cutoff): from 1.9 min (5×5×5 k-mesh) to 7.9 min (256 k-points) on 16 vCPUs, summing to 15 min."]}}